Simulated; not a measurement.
{"formula": "YScCu3", "space_group": "Cmcm", "property": "orbital make-up of the electronic states", "method": {"name": "r²SCAN, with Löwdin's projections of the states", "program": "our DFT code", "known_error": "In our tests on 61 crystals, our DFT code and VASP agreed within 0.05 eV on a centre and 1 point on a share nine times in ten, but another choice of orbitals often changes a share by 10 to 60% of itself, and typically moves a centre by 0.1 eV, or by 0.3 for an early metal's d and 0.7 for a metal's p."}, "notes": ["Our DFT code projects the states on free atoms' orbitals, made orthogonal by Löwdin's method, and our own script averages over energy, so counts and shares are approximate.", "A shell's centre is the mean energy of the middle 80% of its filled states, over all its element's atoms, and its marks are the means around their 10% and 90% points. Its count includes its share of the bonds, so a formally empty shell has one too.", "Energies are from the Fermi level, and states are counted down to −12 eV, or −17 for Y 4d and Sc 3d. A shell may have gaps between its marks, so its centre is a mean and needn't be a level. Weight in a distant band can pull a mark far out, and the centre too.", "Densities of states are of both spins, and are converged to about 5%, except beside narrow peaks and in dips. Those at the Fermi level are averaged over about 0.1 eV, so beside a steep edge they take in its tail.", "The rest of the states lies in shells that aren't named, such as most elements' outer s, or in no orbital, as between the atoms. Most metals' empty p shells aren't projected on, so their neighbours' counts and shares take in part of that weight.", "The d shells of Y and Sc are wide enough to take in part of the neighbours' states, so their weight in the filled states and at the Fermi level can be too high."], "values": {"filled_shells": {"Y 4d": {"electrons_per_atom": 2.2, "centre_eV": -2.41, "lower_mark_eV": -4.8, "upper_mark_eV": -0.3}, "Sc 3d": {"electrons_per_atom": 1.8, "centre_eV": -1.69, "lower_mark_eV": -4.1, "upper_mark_eV": -0.2}, "Cu 3d": {"electrons_per_atom": 9.7, "centre_eV": -3.35, "lower_mark_eV": -4.1, "upper_mark_eV": -2.5}}, "states_at_the_fermi_level_per_eV_per_atom": 0.68, "mean_states_per_eV_per_atom_in_ranges_from_the_fermi_level": {"−1.5 to 0 eV": 0.5, "−0.3 to 0 eV": 0.65, "0 to 0.3 eV": 0.82, "0 to 1.5 eV": 0.86}, "shares_at_the_fermi_level_percent": {"Sc 3d": 36, "Y 4d": 26, "Cu 3d": 6, "the rest": 32}, "states_at_the_fermi_level_per_eV_per_atom_of_its_element": {"Y 4d": 0.88, "Sc 3d": 1.23, "Cu 3d": 0.074}}, "structure": {"cell": {"a": 3.499, "b": 24.509, "c": 4.193}, "sites": [["Y", "4c", 0, 0.0751, 0.25], ["Sc", "4c", 0, 0.7924, 0.25], ["Cu", "4c", 0, 0.3765, 0.25], ["Cu", "4c", 0, 0.4753, 0.25], ["Cu", "4c", 0, 0.6786, 0.25]], "relaxed_in": "r²SCAN", "starting_structure": "a calculated one from the Alexandria database"}, "ground_state": {"method": "r²SCAN", "program": "our DFT code", "energy_above_hull_meV_per_atom": 30, "magnetic_order": "none"}, "notes_on_the_results": {"notes": ["Within 1.5 eV of the Fermi level the density of states, per eV and atom and averaged over about 0.1 eV, is highest (1.08) at +0.95 eV. Within 1.5 eV of the Fermi level it is lowest (0.35) at −1.20 eV."]}, "run_times": {"this_property": ["Our DFT code, r²SCAN single point with density of states (10 atoms, 900 k-points, 5,776-point k-mesh for the density of states): 2.7 min on 16 vCPUs (Intel Xeon)."]}}